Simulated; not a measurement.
{"formula": "CsLiFe2Cl8", "space_group": "C2/m", "property": "orbital make-up of the electronic states", "method": {"name": "r²SCAN+U+rVV10 (U = 2.5 eV on Fe), with Löwdin's projections of the states", "program": "our DFT code", "known_error": "In our tests on eleven compounds of Cr to Ni, VASP's U, which acts on other orbitals than our DFT code's, gave the d states 1 to 9 points more of the valence edge, in one made the lowest empty state another band's, and moved the d states' centre up by up to 0.4 eV and the anion's p down by up to 0.6 in the five where those were compared, while another choice of orbitals often changes a share by 10 to 60% of itself."}, "notes": ["Our DFT code projects the states on free atoms' orbitals, made orthogonal by Löwdin's method, and our own script averages over energy, so counts and shares are approximate.", "A shell's centre is the mean energy of the middle 80% of its filled states, over all its element's atoms, and its marks are the means around their 10% and 90% points. Its count includes its share of the bonds, so a formally empty shell has one too.", "Energies are from the valence-band top, and states are counted down to −12 eV, or −17 for Cs 5p and Cl 3p. A shell may have gaps between its marks, so its centre is a mean and needn't be a level. Weight in a distant band can pull a mark far out, and the centre too.", "The U lowers the filled states of the shell that it acts on and raises the empty ones, so these figures depend on its size.", "The shares of the highest filled and the lowest empty state are means over any states that are degenerate with them. Those within 0.3 eV can differ, since a flatter band nearby can outweigh that state.", "The rest of the states lies in shells that aren't named, such as most elements' outer s, or in no orbital, as between the atoms. Most metals' empty p shells aren't projected on, so their neighbours' counts and shares take in part of that weight.", "The empty d shell of Cs isn't projected on, so the other atoms' shares take in part of that weight.", "These states are calculated without spin–orbit coupling, which would split Cs 5p.", "The remaining notes are on the crystal's structure and ground state.", "In our tests on five chlorides and bromides, the gap in r²SCAN with a U was up to 1.5 eV too narrow.", "r²SCAN+U+rVV10 can choose the wrong magnetic order, or give one to a crystal that really has none."], "values": {"filled_shells": {"Cs 5p": {"electrons_per_atom": 6.0, "centre_eV": -5.99, "lower_mark_eV": -6.1, "upper_mark_eV": -5.7}, "Fe 3d": {"electrons_per_atom": 5.8, "centre_eV": -5.25, "lower_mark_eV": -6.0, "upper_mark_eV": -1.4}, "Cl 3p": {"electrons_per_atom": 5.6, "centre_eV": -1.44, "lower_mark_eV": -3.1, "upper_mark_eV": -0.4}}, "shares_within_0.3_eV_of_the_valence_band_top_percent": {"Cl 3p": 94, "Fe 3d": 5, "the rest": 1}, "shares_within_0.3_eV_of_the_conduction_band_bottom_percent": {"Fe 3d": 79, "Cl 3p": 19, "the rest": 3}, "shares_of_the_highest_filled_state_percent": {"Cl 3p": 92, "Fe 3d": 7, "the rest": 1}, "shares_of_the_lowest_empty_state_percent": {"Fe 3d": 86, "Cl 3p": 11, "the rest": 2}}, "structure": {"cell": {"a": 10.181, "b": 7.153, "c": 9.5, "beta": 102.24}, "sites": [["Cs", "2a", 0, 0, 0], ["Li", "2c", 0, 0, 0.5], ["Fe", "4i", 0.4033, 0, 0.7005], ["Cl", "4i", 0.2454, 0, 0.5035], ["Cl", "4i", 0.3281, 0, 0.9022], ["Cl", "8j", 0.0354, 0.2525, 0.701]], "relaxed_in": "r²SCAN+U+rVV10 (U = 2.5 eV on Fe)", "starting_structure": "a calculated one from the Alexandria database"}, "ground_state": {"method": "r²SCAN+U+rVV10", "program": "our DFT code", "energy_above_hull_meV_per_atom": 33, "magnetic_order": "antiferromagnetic"}, "notes_on_the_results": {"notes": ["The highest energy at which Cs 5p holds most of the states is −6.01 eV, with no empty range between that and the next filled states."]}, "run_times": {"this_property": ["Our DFT code, r²SCAN+U+rVV10 single point with density of states (24 atoms, 36 k-points, 324-point k-mesh for the density of states, spin-polarised): 4.1 min on 16 vCPUs (Intel Xeon)."]}}